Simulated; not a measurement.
{"formula": "Zr2CSb", "space_group": "P6_3/mmc", "property": "electric field gradients and quadrupole couplings", "method": {"name": "r²SCAN", "program": "dft", "known_error": "In our tests on 74 crystals, 83 quadrupole couplings of various elements lay typically 10% from the measured ones, and within 25% four times in five, though small ones can be far off."}, "notes": ["The gradients are for atoms at rest. Vzz is the tensor's principal value of largest size. A coupling is the size of eQVzz/h, for the isotope's tabulated quadrupole moment Q (Stone, IAEA, INDC(NDS)-0833, 2021).", "Spin–orbit coupling is left out, which can move the gradients at and beside Sb. In our tests it moved some heavy elements' by next to nothing, and Bi's in Bi₂Se₃ by over half."], "caution": "Some of these results are doubtful; see the notes after them.", "values": {"sites": {"Zr": {"Vzz_1e21_V_per_m2": 2.42, "asymmetry": 0.0, "isotope": "91Zr", "quadrupole_coupling_size_MHz": 10.3, "highest_NQR_line_MHz": 3.09}, "C": {"Vzz_1e21_V_per_m2": 0.09, "asymmetry": 0.0}, "Sb": {"Vzz_1e21_V_per_m2": -20.9, "asymmetry": 0.0, "Vzz_axis": "along c", "isotope": "121Sb", "quadrupole_coupling_size_MHz": 274, "highest_NQR_line_MHz": 82.3}}}, "structure": {"cell": {"a": 3.459, "c": 13.926}, "sites": [["Zr", "4f", "1/3", "2/3", 0.5876], ["C", "2a", 0, 0, 0], ["Sb", "2c", "1/3", "2/3", 0.25]], "relaxed_in": "r²SCAN", "starting_structure": "a calculated one, made by putting other elements into a structure from the Materials Project or the Crystallography Open Database and relaxing it with the learned potential PET-OMat"}, "ground_state": {"method": "r²SCAN", "program": "dft", "energy_above_hull_meV_per_atom": 13, "magnetic_order": "none"}, "notes_on_the_results": {"notes": ["By Löwdin's projections, Sb's p orbital along the axis of Vzz holds 1.34 electrons, and the two across it 1.13 each on average. These counts move charge from anions to cations, so they compare only between sites with like neighbours, and to about 0.03 electron. In our tests such counts followed large changes of a gradient, but not always those of about 10%.", "At Zr and C, a coarser mesh of k-points may change the gradient by up to a quarter, or by 0.04 × 10²¹ V/m² where it is small."]}, "run_times": {"this_property": ["r²SCAN single point with electric field gradients (8 atoms, 3,456 k-points): 10 s on 16 vCPUs (AMD EPYC).", "r²SCAN single point with electric field gradients (8 atoms, 1,620 k-points): 13 s on 4 vCPUs (AMD EPYC).", "r²SCAN single point (8 atoms, 784 k-points): 12 s on 4 vCPUs (AMD EPYC).", "Together these used 4.3 vCPU-minutes."]}}